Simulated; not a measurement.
{"formula": "In3AlP4", "space_group": "P-43m", "property": "point defect", "of": {"defect": "Mn on In's site"}, "method": {"name": "HSE06 supercell at one k-point, with the atoms held where r²SCAN left them after a search in PBEsol, and corrected for its size", "program": "VASP 6.6.1, with our DFT code for the band gap and the permittivities, and pydefect 0.10.1 for the correction", "known_error": "Twelve levels of V to Ni in five semiconductors, none an oxide or halide, lay 0.2 eV too near the valence band on average and up to 0.75."}, "notes": ["Where Mn has a partly filled d or f shell, its levels are less sure, since its structures and spins are r²SCAN's, and a hybrid too can misplace such a shell.", "Only the nearest neighbours are listed, so longer bonds may be left out.", "The remaining notes are on the crystal's structure and ground state.", "The gap in r²SCAN is typically 20 to 30% too narrow, by our tests."], "values": {"host_band_gap_eV": 2.0, "stable_charges": [0, -1], "transition_levels": [{"charges": "0/-1", "above_valence_band_eV": 0.33, "below_conduction_band_eV": 1.68}]}, "structure": {"cell": {"a": 5.793}, "sites": [["In", "3c", 0, 0.5, 0.5], ["Al", "1a", 0, 0, 0], ["P", "4e", 0.2386, 0.2386, 0.2386]], "relaxed_in": "r²SCAN", "starting_structure": "a calculated one from the Alexandria database"}, "ground_state": {"method": "r²SCAN", "program": "our DFT code", "energy_above_hull_meV_per_atom": 9, "magnetic_order": "none"}, "notes_on_the_results": {"notes": ["Charges from +4 to −4 were calculated, in a supercell of 48 atoms whose images lie 10.0 Å apart. There, at one mean-value k-point, away from Γ, VASP relaxed 43 defect structures with PBEsol, and then, with r²SCAN, the best at each charge that the defect held. A relaxation stops, often at its first step in the second functional, once it is predicted to gain under 4 meV more in the first or 8 meV in the second, and that gain is counted. One that runs out of steps may have up to 50 meV left. The size correction (after Kumagai and Oba) uses a static permittivity of 11.7.", "VASP then ran HSE06 on four of the defect's structures and on the perfect cell, with the atoms held. Those are the states that were stable in r²SCAN or might become so, and the hybrid hasn't tested any other charge. The valence-band top is the perfect cell's highest level, moved by r²SCAN's step from its k-point to the true top, and the gap of 2.0 eV is HSE06's by our DFT code.", "As the Fermi level rises through the gap, the defect's charge goes from 0 to −1. (0/−1) lies 0.33 eV above the valence-band top and 1.68 eV below the conduction-band bottom. No positive state was found to be stable in the gap (though the crossing (+1/0) lies only 0.17 eV inside the valence band).", "Counting from the valence-band top, the study from r²SCAN's energies, in the same gap, has (+1/0) at 0.02 eV; (0/−1) at 0.61 eV.", "At a charge of 0, with four unpaired electrons and 92% of the atoms' spin on one Mn, it has 4 P at 2.39 Å, where In had 4 P at 2.55 Å. At a charge of −1, with five unpaired electrons and 95% of the atoms' spin on one Mn, it has 4 P at 2.44 Å, where In had 4 P at 2.55 Å."]}, "run_times": {"this_property": ["Our DFT code, r²SCAN single point (8 atoms, 54 k-points): 5 s on 4 vCPUs (AMD EPYC).", "Our DFT code, HSE06 single point with band energies (8 atoms, 54 k-points, bands at 1 k-point): 16 s on 16 vCPUs (AMD EPYC).", "Our DFT code, r²SCAN single point with band energies (8 atoms, 5×5×5 k-mesh, bands at 4 k-points): 6 s on 4 vCPUs (AMD EPYC).", "Our DFT code, r²SCAN DFPT Γ-point phonons, permittivity and Born charges with their ground state (8 atoms, 5×5×5 k-mesh, further k-points of its own for the field's response): 20 s on 16 vCPUs (AMD EPYC).", "pydefect, finite-size charge corrections, 48 runs: 1 to 3 s each on 4 vCPUs, summing to 2.0 min.", "Its runs, timed or not, include those on the perfect crystal, and the semilocal search for the defect's structures."]}}